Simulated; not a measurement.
{"guest": "O", "face": "ZrSi₂(021)", "about": "O in place of Si, from the face inwards. That bears on whether it gathers at the face of a growing film of ZrSi2, or is buried in it. The face was cut from the crystal with a = 3.70, b = 14.79, c = 3.67 Å, with Si outermost.", "method": "Plane-wave PAW DFT in VASP 6.6.1, with its usual datasets at 450 eV. rev-vdW-DF2 made the structures, from the proposals of the learned potential PET-MAD. RPBE, BEEF-vdW and r²SCAN+rVV10 are single points on those, with all lengths scaled to each one's own lattice. The face is an ideal one, in a small cell with no other defect, and energies are electronic unless they say otherwise. The slab is Zr16Si32, 12.2 Å thick with its lowest 16 atoms held, in a cell of 0.61 nm² by 25.7 Å. Its k-mesh is 3×3 for structures and 4×5 shifted for energies, which are extrapolated from a Gaussian smearing of 0.2 eV, and have a dipole correction. The slab's runs have no spin, and each state was tested for a magnet from one start in rev-vdW-DF2. Against rev-vdW-DF2's, lengths are +0.7% in RPBE, +0.0% in BEEF-vdW, -0.2% in r²SCAN+rVV10. The guest is counted from H2O less H2, in the gas, and the atom that it replaces from solid Si, which needn't be in equilibrium with this compound.", "search": "One Si atom was replaced in each of 4 of its planes, which belong to 2 unlike sublattices. Energies are compared within each. At each site, PET-MAD relaxed 32 starts up to 1.5 Å off the site, and DFT the lowest one or two that stayed within 2.4 Å of it and left the other atoms on theirs. Any structure in which whole planes of the film had slid was set aside, even if lower, since these values are for the unfaulted film. The guest may be lower between the atoms, on top of the face, or where a neighbour has filled the site, none of which is sought here, and nor is any barrier.", "known_errors": ["Our check against measurements, mostly quoted ones, had only lone atoms in pure metals, with no halogen and only two on a lattice site. It added the interstitials' zero-point energies. For the deepest H's energy against the enthalpy of solution in the bulk, in 14 cases (H), rev-vdW-DF2 was off by a mean 0.11 eV (24% of their mean size), and by 21% in the changes between them, which met our mark. The first figure is 42% in RPBE, 52% in BEEF-vdW and 23% in r²SCAN+rVV10. For the face's state against the deepest, beside the enthalpy of segregation, in 15 cases (C, S, Si and H), rev-vdW-DF2 was off by a mean 0.29 eV (23% of their mean size), and by 56% in the changes between them, which missed our mark. The first figure is 25% in RPBE, 25% in BEEF-vdW and 30% in r²SCAN+rVV10. Those on a lattice site were off by 0.70 eV (50%) and 0.75 eV (79%), against measurements that we had marked beforehand as weak.", "In random samples, the differences between a case's states and tops moved by a mean 0.01 eV (1% of their mean size) and at most 0.10 eV, in 174 cases, with two more k-points each way in rev-vdW-DF2. Lone atoms' formation energies then moved by a mean 0.01 eV (1% of their mean size) and at most 0.14 eV, in 171 cases. The Bader charges' grid wasn't tested.", "Our DFT code, a second code with its own datasets, differed on the energies between states and tops by a mean 0.02 eV (1% of their mean size) and at most 0.14 eV, in 122 cases, and in r²SCAN+rVV10 by a mean 0.02 eV (1% of their mean size) and at most 0.15 eV, in 122 cases. It didn't repeat the formation energies.", "On lattice sites, a larger slab moved those differences in rev-vdW-DF2 by a mean 0.11 eV (13% of their mean size) and at most 0.53 eV, in 18 cases, and the formation energies by a mean 0.09 eV (5% of their mean size) and at most 0.59 eV, in 20 cases.", "Between the atoms, a larger slab moved those differences in rev-vdW-DF2 by a mean 0.08 eV (4% of their mean size) and at most 0.37 eV, in 9 cases, and the formation energies by a mean 0.05 eV (4% of their mean size) and at most 0.20 eV, in 9 cases.", "With three times the starts, on the same potential, 1 of 119 states and 1 of 15 tops were new or over 0.05 eV lower."], "sites": [{"site_under_the_outermost_atoms_Å": 0.0, "sublattice": "A", "the_guest_lies": "beside or over the vacancy, rather than in it", "formation_energy_eV": {"rev-vdW-DF2": -1.03, "RPBE": -0.73, "BEEF-vdW": -0.99, "r²SCAN+rVV10": -1.13, "range": "0.40 eV, 41% of their mean size", "signs": "agree"}, "energy_over_that_at_5.6_Å_eV": {"rev-vdW-DF2": -2.28, "RPBE": -2.35, "BEEF-vdW": -2.37, "r²SCAN+rVV10": -2.35, "range": "0.09 eV, 4% of their mean size", "signs": "agree"}, "in_rev-vdW-DF2": {"move_off_the_site_Å": 2.18, "height_over_the_clean_face's_outermost_atoms_Å": 0.21, "nearest_neighbours_Å": {"Si": [1.74], "Zr": [2.19, 2.24]}, "bader_charge_e": -1.44, "largest_move_of_a_film_atom_Å": 0.22, "it_and_its_neighbours_Å": "O 0.00 0.00 0.21; Si -0.46 1.67 0.08; Zr 1.64 0.08 -1.25; Zr -1.74 -0.62 -1.06"}}, {"site_under_the_outermost_atoms_Å": 0.4, "sublattice": "B", "the_guest_lies": "beside or over the vacancy, rather than in it", "formation_energy_eV": {"rev-vdW-DF2": -0.85, "RPBE": -0.58, "BEEF-vdW": -0.82, "r²SCAN+rVV10": -0.95, "range": "0.37 eV, 46% of their mean size", "signs": "agree"}, "energy_over_that_at_5.3_Å_eV": {"rev-vdW-DF2": -2.74, "RPBE": -2.8, "BEEF-vdW": -2.78, "r²SCAN+rVV10": -2.84, "range": "0.10 eV, 4% of their mean size", "signs": "agree"}, "in_rev-vdW-DF2": {"move_off_the_site_Å": 2.24, "height_over_the_clean_face's_outermost_atoms_Å": 0.12, "nearest_neighbours_Å": {"Si": [1.73], "Zr": [2.26, 2.27]}, "bader_charge_e": -1.45, "largest_move_of_a_film_atom_Å": 0.11, "it_and_its_neighbours_Å": "O 0.00 0.00 0.12; Si -1.69 -0.37 0.04; Zr 0.52 -1.75 -1.22; Zr -0.28 1.80 -1.23"}}, {"site_under_the_outermost_atoms_Å": 5.3, "sublattice": "B", "the_guest_lies": "beside or over the vacancy, rather than in it", "formation_energy_eV": {"rev-vdW-DF2": 1.89, "RPBE": 2.22, "BEEF-vdW": 1.96, "r²SCAN+rVV10": 1.89, "range": "0.33 eV, 17% of their mean size", "signs": "agree"}, "in_rev-vdW-DF2": {"move_off_the_site_Å": 0.86, "height_over_the_clean_face's_outermost_atoms_Å": -4.76, "nearest_neighbours_Å": {"Si": [1.73], "Zr": [2.39]}, "bader_charge_e": -1.41, "largest_move_of_a_film_atom_Å": 0.15, "it_and_its_neighbours_Å": "O 0.00 0.00 -4.76; Si -0.76 1.10 -3.66; Zr -2.13 -1.07 -4.62"}}, {"site_under_the_outermost_atoms_Å": 5.6, "sublattice": "A", "the_guest_lies": "in the site", "formation_energy_eV": {"rev-vdW-DF2": 1.25, "RPBE": 1.62, "BEEF-vdW": 1.38, "r²SCAN+rVV10": 1.22, "range": "0.40 eV, 29% of their mean size", "signs": "agree"}, "in_rev-vdW-DF2": {"move_off_the_site_Å": 0.78, "height_over_the_clean_face's_outermost_atoms_Å": -4.91, "nearest_neighbours_Å": {"Si": [1.81], "Zr": [2.2, 2.21]}, "bader_charge_e": -1.44, "largest_move_of_a_film_atom_Å": 0.15, "it_and_its_neighbours_Å": "O 0.00 0.00 -4.91; Si 0.90 0.22 -3.35; Zr -0.79 -1.97 -4.34; Zr -1.55 1.47 -4.34"}}], "run_times": ["rev-vdW-DF2 single points on a crystal at several volumes in VASP, 2 runs (2 to 6 atoms): 395 to 877 s each on 16 vCPUs (AMD EPYC).", "RPBE single points on a crystal at several volumes in VASP, 2 runs (2 to 6 atoms): 23 to 248 s each on 16 vCPUs (AMD EPYC, Intel Xeon).", "BEEF-vdW single points on a crystal at several volumes in VASP, 2 runs (2 to 6 atoms): 395 to 932 s each on 16 vCPUs (AMD EPYC, Intel Xeon).", "r²SCAN+rVV10 single points on a crystal at several volumes in VASP, 2 runs (2 to 6 atoms): 367 to 2,069 s each on 16 vCPUs (AMD EPYC).", "a search with the learned potential PET-MAD, 5 runs (48 atoms): 36 to 54 s each on 16 vCPUs (AMD EPYC, Intel Xeon).", "rev-vdW-DF2 relaxation of a slab in VASP, with the learned potential PET-MAD choosing the steps, 9 runs (48 atoms): 355 to 725 s each on 16 vCPUs (AMD EPYC).", "rev-vdW-DF2 single point on a slab in VASP, with Bader's charges by critic2, 7 runs (48 atoms): 431 to 680 s each on 16 vCPUs (AMD EPYC, Intel Xeon).", "RPBE, BEEF-vdW and r²SCAN+rVV10 single points on a slab in VASP, 5 runs (48 atoms): 1,363 to 2,395 s each on 16 vCPUs (AMD EPYC, Intel Xeon).", "rev-vdW-DF2 test for spin in VASP, 5 runs (48 atoms): 889 to 1,146 s each on 16 vCPUs (AMD EPYC).", "rev-vdW-DF2 relaxation of a molecule, and its single points in four functionals, in VASP, 2 runs (2 to 3 atoms): 132 to 209 s each on 16 vCPUs (AMD EPYC)."]}